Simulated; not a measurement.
{"formula": "LaNiO2", "space_group": "P4/mmm", "property": "surface energy and work function", "of": {"face": "(1 0 0)", "terminations": ["LaO, with NiO at 1.98 Å beneath it as cut", "NiO, with LaO at 1.98 Å beneath it as cut"]}, "method": {"name": "r²SCAN on a slab", "program": "dft", "known_error": "In our r²SCAN tests on four faces of Fe and Ni, work functions were 0.25 to 1.0 eV too low, and Fe's mean surface energy matched measurement; other magnets' are untested."}, "notes": ["The slab was started in the crystal's magnetic order, and no other was tried at the face.", "The surface stress is rough: in our test on one face of a metal, it went from 0.8 to 1.9 N/m with the mesh and the thickness.", "The moments are sizes, for each element's outermost atoms, however deep those lie. Each is within a sphere whose radius is about 0.4 of its atom's shortest bond, so a change in that bond at the face changes the value by that alone.", "The cut breaks 30.1 La–Ni (3.26 Å), 15.1 La–O (2.59 Å) and 7.5 Ni–O (1.98 Å) bonds per nm², for the two new faces together.", "The slab's two sides differ, so its energy and stress are their means, and any pair of numbers is in the order of the terminations.", "The slab's atoms weren't shaken in DFT, so any distortion that orders the orbitals at the face may have been missed. In our tests with a U on six faces whose ions have a choice of orbitals, shaking lowered two surface energies, by 12 and 23%.", "The slab is bare and stoichiometric. A learned potential (PET-OMat) chose its cut and starting positions, from which r²SCAN relaxed it, with its middle held. A reconstruction may have been missed, and no other thickness was tried.", "The remaining notes are on the crystal's structure and ground state.", "Without a U, r²SCAN can turn an insulating oxide or halide with moments into a metal.", "r²SCAN can give a metal moments that are too large, or that the real one lacks, and can choose the wrong order."], "caution": "Some of these results are doubtful; see the notes after them.", "values": {"mean_surface_energy_J_per_m2": 1.5, "work_function_eV": [1.9, 4.45], "mean_tensile_surface_stress_averaged_over_directions_N_per_m": 2.3, "outer_atoms_move_out_from_slab_middle_A": [{"La": -0.17, "O": 0.12}, {"Ni": 0.01, "O": -0.12}], "moment_within_spheres_of_topmost_atoms_μB": [{"Ni": 0.94}, {"Ni": 1.13}], "their_moment_within_spheres_in_the_crystal_μB": [{"Ni": 0.97}, {"Ni": 0.97}]}, "structure": {"cell": {"a": 3.955, "c": 3.359}, "sites": [["La", "1a", 0, 0, 0], ["Ni", "1d", 0.5, 0.5, 0.5], ["O", "2e", 0, 0.5, 0.5]], "relaxed_in": "r²SCAN", "starting_structure": "a calculated one from the Materials Project", "slab": {"atoms": 24, "thickness_A": 11.9, "surface_cell": {"a": 3.36, "b": 7.91, "gamma": 90.0}}}, "ground_state": {"method": "r²SCAN", "program": "dft", "energy_above_hull_meV_per_atom": 145, "magnetic_order": "antiferromagnetic"}, "notes_on_the_results": {"notes": ["In r²SCAN+U (U = 2.4 eV on Ni) the crystal is a metal. Here it's relaxed and cut without the U, which our slabs keep only for closed shells, or for magnets with a clear gap. The slab's d or f electrons may still have settled in other orbitals than the crystal's, which isn't checked directly."]}, "run_times": {"this_property": ["The learned potential PET-OMat, first guess at the structure, which DFT may not use (8 atoms): 9 s on 4 vCPUs (AMD EPYC).", "The learned potential PET-OMat, screening and relaxations of candidate slabs, 3 runs (at most 96 atoms): from 49 s (1 face) to 4.7 min (12 faces) on 16 vCPUs (AMD EPYC), summing to 6.7 min.", "r²SCAN relaxation in a fixed cell, 3 runs (spin-polarised, cell with vacuum): from 32 s (24 atoms, 55 k-points, 4 steps) to 95 s (32 atoms, 49 k-points, 5 steps) on 16 vCPUs (AMD EPYC), summing to 3.6 min.", "r²SCAN single point, 4 runs (spin-polarised): from 21 s (8 atoms, 2,023 k-points) to 3.5 min (40 atoms, 81 k-points, cell with vacuum) on 16 vCPUs (AMD EPYC), summing to 6.2 min.", "r²SCAN single point, 2 runs (8 atoms, spin-polarised): 21 s (2,000 k-points) and 91 s (2,106 k-points) on 4 vCPUs.", "r²SCAN single point with band energies (32 atoms, 100 k-points, bands at 24 k-points, spin-polarised, cell with vacuum): 1.8 min on 16 vCPUs (AMD EPYC).", "Together these used 5.0 vCPU-hours.", "These runs were for 3 cuts of its faces together."]}}